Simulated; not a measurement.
{"film": "amorphous Ga₂O₃", "defect": "an oxygen vacancy", "method": "Plane-wave PAW DFT in VASP 6.6.1, with the potentials In_d, Ga_d_GW, Zn, O and H, at 450 eV, in a periodic amorphous cell of about 72 metal atoms, made self-consistent at the one k-point (¼, ¼, ¼). Each run begins with a rough one in PBEsol, which in a charged cell gives a BRMIX warning, as it starts from neutral atoms. Every run is a single point at a structure that r²SCAN relaxed in our DFT code, in a cell that a learned potential had quenched. A defect's structure is a minimum from a search about one site. It needn't be the lowest there, nor its charge the stable one. The cell has one defect for about 100 O, and a uniform background cancels any charge. Its O are matched to the perfect film's by the least movement, which also names any vacant site, and a distance from the defect is from the nearest of that site and its H. r²SCAN and LAK are meta-GGAs, and HSE06 is a screened hybrid. A hyperfine coupling, as ESR or ENDOR sees it, is between the cell's one unpaired electron and a nucleus, with the atoms at rest, scalar relativity and no spin–orbit coupling. It has an isotropic (Fermi contact) part and a dipolar one, and its principal values include both. The core's polarisation is included for O, and left out for the metals. The nuclear g-factors are 5.586 for ¹H, −0.758 for ¹⁷O, 1.231 for ¹¹⁵In, 1.344 for ⁶⁹Ga and 0.350 for ⁶⁷Zn, from PySCF's table. An atom's spin is that within its own sphere, so the atoms' spins add up to less than one, and H's small sphere holds only about 37% of a neutral H atom's. The spread is the share of the atoms over which the spin lies, by the participation ratio of their spins' sizes. The pattern's standard deviation is that in field of all the ESR lines together, resolved splittings included, from the couplings of all the cell's In, Ga and H, taken as those isotopes, over all directions, at a g of 2 and in a much greater field. It isn't one line's width, and where one nucleus gives most of it, ESR may see separate lines. In, Ga and Zn count as bonded to O within 2.65, 2.35 and 2.5 Å, and to H within 2.45, 2.2 and 2.25, and H to O within 1.3.", "film's_making": "The film is modelled by 8 cubic, periodic and stoichiometric cells of 180 atoms, with no surface and no hydrogen of their own. A learned potential cooled each from a melt, at 10 K/ps from 1,900 to 700 K, at no pressure. r²SCAN relaxed the cells to zero pressure, though a cube keeps a shear stress of about 1 GPa, and aged them: it put a vacancy (neutral, and +2) or a proton at each O, or a hydride beside each metal atom, relaxed, undid that and relaxed again, and kept any form that was over 0.04 eV lower with no O–O or metal–metal bond. A wider search can still find lower ones. A sputtered or ALD film isn't made so, and its structure may differ.", "known_errors": "Such a form is almost never the stable one, and many sites have none. Of about 2,100, 99% lay over the mean of the two neighbouring charges in HSE06, and a neutral H atom by 1.7 to 3.2 eV. In eight small radicals in r²SCAN, each element's largest principal values were on average within 3% of those of PySCF with all electrons. In another, whose spin lies in a p orbital of O, r²SCAN's isotropic part there was 50% too large, and HSE06's 4%. At a Zn with spin in its d shell, the core's term that is left out can exceed the isotropic coupling. In six defects' cells in r²SCAN, four k-points moved the largest isotropic coupling by at most 3%, though in three the gap closed, so a larger cell, which wasn't tried, might not hold the electron so. LAK's and HSE06's values are at r²SCAN's structure, and would differ at their own. No second code has repeated a film.", "lab_check": "Against the largest principal values at ten nuclei, of interstitial Zn in ZnSe, H in CaF₂, muonium in MgO and the radicals ZnH, GaO and InO, HSE06's median miss was 5%, with eight within 30%, which passes our bars of 15% and three quarters. r²SCAN's was 5%, and LAK's 6%. But the only Ga and In among them, in GaO and InO, were 46 and 68% too small in HSE06, 30 and 44% in r²SCAN, and 10 and 12% in LAK. We found no measured coupling of a vacancy, or in a film.", "series": "Hyperfine couplings: oxygen vacancies in amorphous Ga₂O₃", "cell": {"name": "cell 2, site 148, from a later search", "atoms_with_no_defect": "Ga72 O108", "side_Å": 12.88, "film's_density_g/cm³": 5.26}, "charge": "+1", "metals_about_the_vacant_site_in_the_perfect_film": "Ga3", "atoms_within_4_Å_of_the_defect_or_described_below,_by_their_numbers_in_this_cell,_xyz_in_Å": "the vacant site: 0.00 0.00 0.00; Ga 39: 1.85 0.04 -0.49; O 131: 0.75 1.33 -1.31; Ga 58: -0.76 2.03 -0.16; O 113: 1.09 -1.57 -1.15; O 73: 1.71 1.03 1.08; O 77: -0.86 1.88 1.68; O 145: -2.37 1.27 -0.60; O 97: -1.68 -1.04 -2.00; O 156: -0.19 -2.69 1.24; O 158: -2.27 -0.76 1.89; Ga 66: 0.70 1.41 2.65; O 135: 0.38 -0.43 3.09; Ga 2: -0.09 -1.75 -2.61; Ga 11: 1.17 -3.00 0.05; Ga 57: -0.93 -1.75 2.61; Ga 17: -2.34 0.97 2.44; Ga 55: -2.67 0.58 -2.32; O 148: 3.58 -0.55 -0.22; O 105: -0.71 3.66 -0.90; Ga 19: 2.05 2.73 -1.77; Ga 0: 2.84 2.56 1.16; Ga 20: 3.95 1.25 -2.92; Ga 49: 4.35 4.60 -3.58; O 150: 3.79 3.11 -2.64", "electrons": "one more than O²⁻, OH⁻, H⁻ and H₂ need", "spin's_spread": {"r²SCAN": 0.054, "LAK": 0.052, "HSE06": 0.048}, "atom_with_the_most_spin_in_its_sphere": {"r²SCAN": "Ga 20", "LAK": "Ga 20", "HSE06": "Ga 20"}, "nuclei,_which_are_any_H_and_the_atoms_with_the_most_spin_or_contact_density": [{"nucleus": "⁶⁹Ga of atom 20", "neighbours": "O at 1.86, 1.88, 1.99 and 2.02 Å; nearest metal Ga at 2.67 Å", "from_the_defect_Å": 5.07, "in_the_perfect_film": "O at 1.87, 1.90, 1.91, 2.00 and 2.01 Å; nearest metal Ga at 2.77 Å", "moved_from_there_Å": 0.12, "spin_in_s,_p_and_d": {"r²SCAN": "0.051 0.062 0.019", "LAK": "0.049 0.062 0.018", "HSE06": "0.052 0.065 0.020"}, "isotropic_coupling_MHz": {"r²SCAN": 987, "LAK": 949, "HSE06": 991}, "principal_values_MHz": {"r²SCAN": [940, 943, 1079], "LAK": [898, 900, 1048], "HSE06": [942, 945, 1086]}}, {"nucleus": "⁶⁹Ga of atom 19", "neighbours": "O at 1.82, 1.87, 1.97 and 1.98 Å; nearest metal Ga at 2.67 Å", "from_the_defect_Å": 3.84, "in_the_perfect_film": "O at 1.83, 1.86, 1.94, 1.99 and 2.02 Å; nearest metal Ga at 2.80 Å", "moved_from_there_Å": 0.23, "spin_in_s,_p_and_d": {"r²SCAN": "0.039 0.044 0.013", "LAK": "0.038 0.044 0.013", "HSE06": "0.040 0.045 0.014"}, "isotropic_coupling_MHz": {"r²SCAN": 757, "LAK": 739, "HSE06": 758}, "principal_values_MHz": {"r²SCAN": [723, 724, 823], "LAK": [702, 704, 811], "HSE06": [724, 725, 826]}}, {"nucleus": "¹⁷O of atom 150", "neighbours_(and_how_many_O_each_metal_has)": "Ga at 1.85 Å (4 O), Ga at 1.88 Å (4 O), Ga at 1.98 Å (4 O)", "from_the_defect_Å": 5.57, "in_the_perfect_film": "Ga at 1.83 Å (4 O), Ga at 1.90 Å (5 O), Ga at 1.99 Å (5 O)", "moved_from_there_Å": 0.08, "spin_in_s,_p_and_d": {"r²SCAN": "0.016 0.071 0.000", "LAK": "0.016 0.073 0.000", "HSE06": "0.017 0.070 0.000"}, "isotropic_coupling_MHz": {"r²SCAN": -153, "LAK": -151, "HSE06": -154}, "principal_values_MHz": {"r²SCAN": [-138, -139, -182], "LAK": [-137, -137, -178], "HSE06": [-140, -140, -184]}}, {"nucleus": "¹⁷O of atom 131", "neighbours_(and_how_many_O_each_metal_has)": "Ga at 1.89 Å (4 O), Ga at 1.97 Å (4 O), Ga at 2.02 Å (4 O)", "from_the_defect_Å": 2.01, "in_the_perfect_film": "Ga at 1.86 Å (5 O), Ga at 1.86 Å (5 O), Ga at 1.91 Å (5 O)", "moved_from_there_Å": 1.62, "spin_in_s,_p_and_d": {"r²SCAN": "0.011 0.074 0.000", "LAK": "0.012 0.077 0.000", "HSE06": "0.012 0.072 0.000"}, "isotropic_coupling_MHz": {"r²SCAN": -106, "LAK": -109, "HSE06": -106}, "principal_values_MHz": {"r²SCAN": [-91, -91, -136], "LAK": [-94, -95, -137], "HSE06": [-91, -91, -136]}}, {"nucleus": "⁶⁹Ga of atom 49", "neighbours": "O at 1.80, 1.85, 1.88 and 1.93 Å; nearest metal Ga at 2.98 Å", "from_the_defect_Å": 7.28, "in_the_perfect_film": "O at 1.81, 1.83, 1.89 and 1.93 Å; nearest metal Ga at 2.98 Å", "moved_from_there_Å": 0.05, "spin_in_s,_p_and_d": {"r²SCAN": "0.013 0.013 0.003", "LAK": "0.012 0.013 0.003", "HSE06": "0.012 0.013 0.003"}, "isotropic_coupling_MHz": {"r²SCAN": 249, "LAK": 230, "HSE06": 223}, "principal_values_MHz": {"r²SCAN": [239, 240, 267], "LAK": [220, 221, 249], "HSE06": [213, 214, 241]}}, {"nucleus": "⁶⁹Ga of atom 58", "neighbours": "O at 1.79, 1.83, 1.86 and 2.02 Å; nearest metal Ga at 2.82 Å", "from_the_defect_Å": 2.17, "in_the_perfect_film": "O at 1.85, 1.85, 1.87 and 1.88 Å; nearest metal Ga at 2.99 Å", "moved_from_there_Å": 0.33, "spin_in_s,_p_and_d": {"r²SCAN": "0.005 0.007 0.002", "LAK": "0.004 0.007 0.002", "HSE06": "0.004 0.007 0.002"}, "isotropic_coupling_MHz": {"r²SCAN": 86.7, "LAK": 78.9, "HSE06": 75.0}, "principal_values_MHz": {"r²SCAN": [81.1, 81.5, 97.5], "LAK": [72.9, 73.3, 90.5], "HSE06": [69.7, 69.9, 85.3]}}], "ESR_pattern's_standard_deviation_mT": {"whole": {"r²SCAN": 51.0, "LAK": 49.2, "HSE06": 50.9}, "without_the_nucleus_that_adds_most": {"r²SCAN": 32.3, "LAK": 31.3, "HSE06": 31.9}}, "run_times": ["r²SCAN single point with spin, and hyperfine couplings, in VASP (179 atoms): 1,123 s on 16 vCPUs (Intel Xeon).", "LAK single point with spin, and hyperfine couplings, in VASP (179 atoms): 2,068 s on 16 vCPUs (AMD EPYC).", "HSE06 single point with spin, and hyperfine couplings, in VASP (179 atoms): 2,508 s on 32 vCPUs (Intel Xeon)."]}